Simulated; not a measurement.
{"formula": "K2NaGaSb2", "space_group": "Ibam", "property": "refractive index and optical absorption", "method": {"name": "r²SCAN+rVV10 by independent particles, moved to HSE06's gap, without excitons, local fields, phonons or spin–orbit coupling", "program": "dft", "known_error": "In our tests on 54 crystals with direct gaps over 1.2 eV, it missed the refractive index measured below the gap by 3% on average, while Abbe numbers were about a quarter too high, and absorption near the edge was often only half the measured."}, "notes": ["If p, d or f levels of Sb form a band edge, spin–orbit coupling mixes them, which can brighten a weak or forbidden transition, though not one that parity forbids.", "The onsets share the error of HSE06's gap. In our tests on 150 semiconductors to which it gave 1 to 4 eV, HSE06 missed the measured gap by 0.3 eV on average, and was up to about 1 eV too narrow in ionic ones.", "Coordinates of k are in the reciprocal axes of the conventional cell.", "The remaining notes are on the crystal's structure and ground state.", "Without spin–orbit coupling, a narrow gap in r²SCAN+rVV10 of a compound of Sb, Te, Hg or Tl can be too wide as well as too narrow.", "With spin–orbit coupling a gap in r²SCAN+rVV10 is usually too narrow, so it needn't be nearer the real one than the gap without."], "caution": "Some of these results are doubtful; see the notes after them.", "values": {"refractive_index_at_long_wavelengths": 2.85, "electronic_permittivity": 8.15, "refractive_index_at_589_nm": 3.47, "refractive_index_at_589_nm_by_polarisation": {"along a": 3.41, "along b": 3.26, "along c": 3.78}, "birefringence_at_long_wavelengths": 0.256, "birefringence_at_589_nm": 0.522, "abbe_number": null, "onset_of_direct_absorption_at_1_per_μm_eV": 1.59, "onset_above_band_gap_eV": 0.5, "onset_of_direct_absorption_at_10_per_μm_eV": 2.02, "direct_absorption_at_589_nm_per_μm": 16, "efficiency_of_an_ideal_solar_cell_0.5_μm_thick_by_direct_absorption_percent": 20.1}, "structure": {"cell": {"a": 7.013, "b": 15.556, "c": 7.021}, "sites": [["K", "8j", 0.2366, 0.1689, 0], ["Na", "4a", 0, 0, 0.25], ["Ga", "4b", 0.5, 0, 0.25], ["Sb", "8j", 0.2064, 0.4007, 0]], "relaxed_in": "r²SCAN+rVV10", "starting_structure": "a calculated one from the Open Quantum Materials Database"}, "ground_state": {"method": "r²SCAN+rVV10", "program": "dft", "energy_above_hull_meV_per_atom": 0, "magnetic_order": "none"}, "notes_on_the_results": {"notes": ["Every transition is moved up by 0.33 eV, which makes the least direct gap 1.18 eV, as in HSE06. The band gap in HSE06 is 1.09 eV, and without phonons nothing is absorbed between the two.", "The transition across r²SCAN+rVV10's least direct gap, at the zone-boundary point k = (0, 1, 0), is forbidden or nearly so: its Kane energy 2|p|²/m is under 0.01 eV. The first transition at that point whose mean Kane energy is 1 eV or more lies 1.76 eV higher.", "Direct absorption that is under 1 per μm, but can still matter in a thick piece, begins at the least direct gap of 1.18 eV.", "The polarisations' onsets lie close together: their spread, from where one reaches 1 per μm to where all do, is 0.05 eV.", "Up to 8 eV, the mean ε₂, smoothed by 0.1 eV, has peaks of 8.3 at 2.6 eV and 15 at 4.0 eV.", "Light of 589 nm lies above the direct gap, so the index there is the real part of a complex one, which we haven't tested and which can change fast with the wavelength. The mean index rises by 0.1952 from 656 to 486 nm, for an Abbe number of 12.6, which doesn't count, since the crystal absorbs at or near those wavelengths.", "Sunlight (AM1.5G) offers 44.4 mA/cm² above the band gap of 1.09 eV, of which a film 500 nm thick on a mirror, with no reflection at its front, absorbs 27.8 by direct transitions. With only the radiative loss of a perfect absorber with that gap, a film's efficiency would be 20.1%.", "Spin–orbit coupling, which is left out, narrows the least direct gap by 0.16 eV, and may move the onsets by as much."]}, "run_times": {"this_property": ["HSE06 single point with band energies (12 atoms, 48 k-points, bands at 4 k-points): 18 s on 16 vCPUs (AMD EPYC).", "r²SCAN+rVV10 single point with independent-particle optics (12 atoms, 75 k-points, 137 bands, k·p interpolation between the k-points): 92 s on 4 vCPUs (Intel Xeon).", "r²SCAN+rVV10 single point with independent-particle optics (12 atoms, 75 k-points, 1 k-point for the optics, 20 empty bands): 57 s on 4 vCPUs (Intel Xeon).", "Together these used 15 vCPU-minutes."]}}